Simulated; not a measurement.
{"formula": "CaIrGe3", "space_group": "I4mm", "property": "plasma frequency and Fermi velocity", "method": {"name": "r²SCAN", "program": "The DFT code and BoltzTraP2 26.3.1", "known_error": "In our tests on 28 metals, its plasma frequencies missed the measured ones by 13% in the median and were mostly too high, most of all in the magnets Fe and FeSn, at 1.7 and 2.6 times the measured."}, "notes": ["BoltzTraP2 interpolated the bands from 525 irreducible k-points. The sums over the Fermi surface are at 300 K, without spin–orbit coupling. The plasma frequency is Drude's, unscreened. All electrons are taken to have one mean free path λ, which isn't calculated. Correlations that make electrons heavier are left out."], "values": {"plasma_frequency_eV": 4.19, "rms_fermi_velocity_1e5_m_per_s": 6.43, "resistivity_times_mean_free_path_1e-16_ohm_m2": 18.9, "lowest_plasma_frequency_eV": 3.78, "highest_plasma_frequency_eV": 4.89, "resistivity_times_mean_free_path_along_best_axis_1e-16_ohm_m2": 13.5, "resistivity_times_mean_free_path_along_worst_axis_1e-16_ohm_m2": 23.5}, "structure": {"cell": {"a": 4.413, "c": 10.004}, "sites": [["Ca", "2a", 0, 0, 0], ["Ir", "2a", 0, 0, 0.3511], ["Ge", "2a", 0, 0, 0.5877], ["Ge", "4b", 0, 0.5, 0.245]], "relaxed_in": "r²SCAN", "starting_structure": "a calculated one, made by putting other elements into a structure from the Materials Project or the Crystallography Open Database and relaxing it with the learned potential PET-OMat"}, "ground_state": {"method": "r²SCAN", "program": "dft", "energy_above_hull_meV_per_atom": 1, "magnetic_order": "none"}, "notes_on_the_results": {"notes": ["The plasma frequency is 3.78 eV in the ab plane and 4.89 along c, with a root mean square of 4.19. On their own k-mesh, these sums have 0.32 states per eV and atom at the Fermi level.", "The resistivity times λ is 23.5 × 10⁻¹⁶ Ω m² in the ab plane and 13.5 along c, with a harmonic mean of 18.9."]}, "run_times": {"this_property": ["r²SCAN single point with band energies, 4 runs (5 atoms, 512 k-points): from 13 s (bands at 89 k-points) to 31 s (bands at 320 k-points) on 4 vCPUs (AMD EPYC), summing to 90 s.", "r²SCAN single point with band energies (5 atoms, 512 k-points, bands at 525 k-points): 9 s on 16 vCPUs (AMD EPYC).", "BoltzTraP2, band interpolation and Boltzmann transport, 3 runs (5 atoms, 4 bands): from 6 s (180 irreducible k-points) to 8 s (525 irreducible k-points) on 4 vCPUs (AMD EPYC), summing to 21 s.", "Together these used 9.8 vCPU-minutes."]}}